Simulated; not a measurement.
{"formula": "RbHg2Br4", "space_group": "P1", "property": "relaxed structure and formation energy", "method": {"name": "r²SCAN+rVV10", "program": "dft"}, "notes": ["The values with spin–orbit coupling rest on a further run, with no atom moved. All the others leave it out.", "The hull is built from a list of measured and predicted phases of these elements, in the same method. Most of those were relaxed by a learned potential and then loosely by DFT, which in a few left the potential's cell as it was.", "A label such as Rb1 counts that element's sites, in the structure's order.", "The formation energy is relative to bcc Rb, solid Hg and solid Br₂.", "The gap of a halide in r²SCAN+rVV10 is typically 25 to 35% too narrow, by our tests."], "caution": "Some of these results are doubtful; see the notes after them.", "structure": {"cell": {"a": 7.167, "b": 7.85, "c": 9.69, "alpha": 77.89, "beta": 71.13, "gamma": 71.04}, "sites": [["Rb", "1a", 0, 0, 0], ["Rb", "1a", 0.5883, 0.2663, 0.6202], ["Hg", "1a", 0.2306, -0.0964, 0.5282], ["Hg", "1a", 0.5694, 0.6926, 0.1394], ["Hg", "1a", 0.8595, 0.6953, 0.4267], ["Hg", "1a", 0.7701, 0.6063, 0.7094], ["Br", "1a", 0.1797, 0.6659, 0.7533], ["Br", "1a", 0.361, 0.533, 0.3623], ["Br", "1a", 0.5291, -0.0103, 0.3061], ["Br", "1a", 0.558, -0.0751, 0.9052], ["Br", "1a", 0.6336, 0.4134, 0.9531], ["Br", "1a", 0.9764, 0.0311, 0.3543], ["Br", "1a", 0.9653, 0.5706, 0.1686], ["Br", "1a", 1.1147, 0.2123, 0.659]], "relaxed_in": "r²SCAN+rVV10", "before_relaxation": {"source": "a calculated one from the Alexandria database", "space_group": "P1", "cell": {"a": 8.197, "b": 8.586, "c": 10.2, "alpha": 70.14, "beta": 74.63, "gamma": 66.12}, "sites": [["Rb", "1a", 0, 0, 0], ["Rb", "1a", 0.3672, 0.3423, 0.561], ["Hg", "1a", 0.0453, 0.0149, 0.5225], ["Hg", "1a", 0.5269, 0.7489, 0.1182], ["Hg", "1a", 0.638, 0.8413, 0.4705], ["Hg", "1a", 0.7166, 0.649, 0.7242], ["Br", "1a", 0.0992, 0.7096, 0.7128], ["Br", "1a", 0.2453, 0.6733, 0.2646], ["Br", "1a", 0.3436, 0.0775, 0.345], ["Br", "1a", 0.456, 0.0044, 0.8831], ["Br", "1a", 0.7269, 0.4588, 0.9835], ["Br", "1a", 0.7937, 0.127, 0.3575], ["Br", "1a", 0.8026, 0.6921, 0.235], ["Br", "1a", 0.9569, 0.2652, 0.6596]]}}, "values": {"formation_energy_eV_per_atom": -0.902, "energy_above_hull_meV_per_atom": 65, "cohesive_energy_eV_per_atom": 2.08, "band_gap_eV": 2.56, "gap_is_direct": true, "least_direct_gap_eV": 2.56, "density_g_per_cm3": 5.53, "volume_Å3_per_atom": 34.61, "magnetic_order": "none", "formation_energy_with_spin_orbit_eV_per_atom": -0.898, "band_gap_with_spin_orbit_eV": 2.5, "least_direct_gap_with_spin_orbit_eV": 2.5, "dimensions_of_bonding": 3, "is_polar": true, "nearest_neighbours_Å": {"Hg–Br": 2.54, "Hg–Hg": 2.6, "Rb–Br": 3.35}, "neighbours": {"Rb1": "8 Br at 3.35 to 3.81 Å", "Rb2": "7 Br at 3.39 to 3.79 Å and 1 Hg at 3.68 Å [1 more Br at 4.29 Å]", "Hg1": "5 Br (4 at 2.57 to 2.73 and 1 at 3.34 Å)", "Hg2": "5 Br at 2.54 to 3.00 Å", "Hg3": "1 Hg at 2.60 Å and 4 Br at 2.67 to 3.29 Å [HgBr₄, all to one side, with angles of 72 to 142°]", "Hg4": "1 Hg at 2.60 Å and 4 Br (1 at 2.61, 1 at 3.13 and 2 at 3.29 Å) [HgBr₄, all to one side, with angles of 76 to 147°]", "Br1 and Br5": "2 Hg (1 at 2.57 to 2.61 and 1 at 2.96 to 3.29 Å) and 2 Rb at 3.50 to 3.79 Å", "Br2": "3 Hg (1 at 2.54, 1 at 3.29 and 1 at 3.34 Å) and 1 Rb at 3.39 Å", "Br3": "3 Hg (1 at 2.65, 1 at 3.00 and 1 at 3.07 Å) and 1 Rb at 3.71 Å", "Br4": "2 Hg at 2.60 and 3.13 Å and 3 Rb (1 at 3.43, 1 at 3.67 and 1 at 3.81 Å)", "Br6": "2 Hg at 2.69 and 2.90 Å (91° apart) and 2 Rb at 3.44 Å", "Br7": "2 Hg at 2.67 and 2.77 Å (94° apart) and 1 Rb at 3.47 Å", "Br8": "2 Hg at 2.73 and 3.29 Å and 3 Rb (1 at 3.35, 1 at 3.45 and 1 at 3.79 Å)"}, "lowest_mixture_of_other_formulas": [{"formula": "RbHgBr3", "space_group": "Pnma", "share_of_atoms": 0.714, "formation_energy_eV_per_atom": -1.157, "structure_is_by_analogy": true}, {"formula": "HgBr", "space_group": "I4/mmm", "share_of_atoms": 0.286, "formation_energy_eV_per_atom": -0.492, "structure_is_from": "the Materials Project"}], "energy_above_that_mixture_meV_per_atom": 65}, "notes_on_the_results": {"notes": ["DFT reaches this structure both by itself and after a learned potential has taken the relaxation's first steps. No distortion of lower symmetry was looked for, except any that an order of spins or orbitals brings, so the crystal may be unstable against one.", "The crystal's relaxation moved far from the starting structure.", "Through its 4 to 5 Br, each Hg shares edges with 1 to 3 Hg, and corners with 1 to 3 Hg (Hg–Br–Hg 92 to 145°). That count leaves out Rb.", "No moments survive from a start with parallel spins.", "The band gap is direct, at a point near k = (0, −0.06, 0.33). The valence bands are as high at the zone-boundary point k = (0, 0, 0.5), to within 0.01 eV. Here k is in the reciprocal axes of the conventional cell."], "on_the_method": {"known_error": "On compounds with a large volume per atom in our tests, it missed measured formation enthalpies by 0.06 eV per atom and volumes by 1.7% on average. Its competing phases and elements may have used any of our builds. Put on one zero, their energies agreed within 0.13 meV per atom in nine of ten, but about one magnetic run in fifty ended in another state."}}, "run_times": {"relaxation_and_ground_state": ["The learned potential PET-MAD, first guess at the structure, which DFT may not use (14 atoms): 23 s on 4 vCPUs (Intel Xeon).", "r²SCAN+rVV10 single point, 3 runs (14 atoms): from 20 s (3×3×3 k-mesh, spin-polarised) to 54 s (96 k-points) on 16 vCPUs (Intel Xeon), summing to 1.7 min.", "r²SCAN+rVV10 single point (14 atoms, 12 k-points): 21 s on 4 vCPUs (Intel Xeon).", "r²SCAN+rVV10 relaxation, 4 runs (14 atoms): from 8 s (12 k-points, 2 steps) to 43 s (12 k-points, 16 steps) on 16 vCPUs (Intel Xeon), summing to 1.7 min.", "r²SCAN+rVV10 single point with band energies, 3 runs (14 atoms, 18 k-points): from 10 s (bands at 15 k-points) to 35 s (bands at 93 k-points) on 16 vCPUs (Intel Xeon), summing to 59 s.", "r²SCAN+rVV10+SOC single point with band energies (14 atoms, 12 k-points, bands at 14 k-points): 42 s on 16 vCPUs (Intel Xeon).", "Together these used 85 vCPU-minutes."]}}